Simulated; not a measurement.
{"formula": "HgIn2ZrBr6", "space_group": "R3", "property": "band gap", "method": {"name": "HSE06, without phonons or spin–orbit coupling, but for the values that name the coupling", "program": "dft", "known_error": "In our tests on 150 semiconductors to which it gave 1 to 4 eV, HSE06 missed the measured gap by 0.3 eV on average, and was up to about 1 eV too narrow in ionic ones."}, "notes": ["HSE06's band edges were sought on its k-mesh, at points where the ground state's bands lie at or near their edges, and where its own levels pointed to a narrower gap. So a place that symmetry doesn't fix is usually taken from those bands, and is only rough.", "The change that spin–orbit coupling makes to the gap is from HSE06 made self-consistent with it.", "In our tests on 16 gaps under 4 eV, HSE06 with the coupling was 0.2 eV narrower than measured on average, and it can be 1 eV narrower in an ionic crystal.", "Coordinates of k are in the reciprocal axes of the conventional cell."], "values": {"band_gap_eV": 2.5, "gap_type": "indirect", "valence_top_at": "near k = (0, 0, 0.6)", "conduction_bottom_at": "zone-boundary point k = (0.5, 0, 0.5)", "least_direct_gap_eV": 2.56, "least_direct_gap_at": "near k = (0.06, 0.03, 0.68)", "band_gap_with_spin_orbit_eV": 2.44, "least_direct_gap_with_spin_orbit_eV": 2.5}, "structure": {"cell": {"a": 7.42, "c": 23.278}, "sites": [["Hg", "3a", 0, 0, 0], ["In", "3a", 0, 0, 0.1415], ["In", "3a", 0, 0, 0.671], ["Zr", "3a", 0, 0, 0.5028], ["Br", "9b", 0.0827, 0.3221, 0.4393], ["Br", "9b", 0.0875, 0.7394, 0.237]], "relaxed_in": "r²SCAN+rVV10", "starting_structure": "a calculated one from the Alexandria database"}, "ground_state": {"method": "r²SCAN+rVV10", "program": "dft", "energy_above_hull_meV_per_atom": 93, "band_gap_eV": 2.01, "band_gap_with_spin_orbit_eV": 1.95, "magnetic_order": "none"}, "run_times": {"this_property": ["HSE06 single point with band energies, 2 runs (10 atoms): 34 s (16 k-points, bands at 4 k-points) and 42 s (25 k-points, bands at 6 k-points) on 16 vCPUs (Intel Xeon).", "HSE06+SOC single point with band energies (10 atoms, 16 k-points, bands at 4 k-points): 6.3 min on 16 vCPUs (Intel Xeon).", "Together these used 2.0 vCPU-hours."]}}